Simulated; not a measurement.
{"formula": "Li6AgF12", "space_group": "R-3", "property": "relaxed structure and formation energy", "method": {"name": "r²SCAN", "program": "dft", "known_error": "On oxides and halides in our tests, it missed measured formation enthalpies by 0.07 eV per atom and volumes by 1% on average. Its competing phases and elements may have used any of our builds. Put on one zero, their energies agreed within 0.13 meV per atom in nine of ten, but about one magnetic run in fifty ended in another state."}, "notes": ["A learned potential took the relaxation's first steps, and DFT finished it. No distortion of lower symmetry was looked for, except any that an order of spins or orbitals brings, so the crystal may be unstable against one.", "The hull is built from a list of measured and predicted phases of these elements, in the same method. Most of those were relaxed by a learned potential and then loosely by DFT, which in a few left the potential's cell as it was.", "In our tests the cohesive energies of 22 transition metals missed by 0.4 eV per atom on average, and a compound carries its elements' errors in proportion.", "The states at the Fermi level are averaged over about 0.1 eV.", "A label such as F1 counts that element's sites, in the structure's order.", "The formation energy is relative to bcc Li, fcc Ag and F₂ molecules.", "Our list of phases has no other structure of this formula, so none was compared.", "Without a U, r²SCAN can turn an insulating oxide or halide with moments into a metal.", "r²SCAN can give a metal moments that are too large, or that the real one lacks, and can choose the wrong order."], "caution": "Some of these results are doubtful; see the notes after them.", "values": {"formation_energy_eV_per_atom": -2.203, "energy_above_hull_meV_per_atom": 75, "cohesive_energy_eV_per_atom": 3.41, "band_gap_eV": 0.0, "states_at_fermi_level_per_eV_per_atom": 0.56, "unenhanced_sommerfeld_coefficient_mJ_per_K2_per_mol_of_atoms": 1.32, "density_g_per_cm3": 3.19, "volume_Å3_per_atom": 10.34, "magnetic_order": "ferromagnetic", "kind_of_order_is_decided_in_this_method": false, "net_moment_μB_per_formula_unit": 1.0, "dimensions_of_bonding": 3, "is_polar": false, "nearest_neighbours_Å": {"Ag–F": 1.91, "Li–F": 1.91}, "neighbours": {"Li": "6 F at 1.91 to 2.26 Å", "Ag": "6 F at 1.91 Å [AgF₆ octahedron]", "F1": "1 Ag at 1.91 Å and 2 Li at 2.12 and 2.26 Å", "F2": "4 Li at 1.91 to 2.02 Å"}, "shortest_distances_of_other_pairs_Å": {"Li–Li": 2.83, "Li–Ag": 3.5}, "lowest_mixture_of_other_formulas": [{"formula": "LiF", "space_group": "Fm-3m", "share_of_atoms": 0.526, "formation_energy_eV_per_atom": -3.171, "structure_is_from": "the Materials Project"}, {"formula": "LiAgF6", "space_group": "R-3", "share_of_atoms": 0.421, "formation_energy_eV_per_atom": -1.441, "structure_is_by_analogy": true}, {"formula": "F2", "space_group": "C2/c", "share_of_atoms": 0.053, "formation_energy_eV_per_atom": -0.048, "structure_is_from": "the Materials Project"}], "energy_above_that_mixture_meV_per_atom": 75}, "structure": {"cell": {"a": 8.822, "c": 8.742}, "sites": [["Li", "18f", 0.008, 0.2278, 0.6206], ["Ag", "3a", 0, 0, 0], ["F", "18f", -0.0006, 0.8228, 0.1249], ["F", "18f", 0.0083, 0.2122, 0.3914]], "relaxed_in": "r²SCAN", "before_relaxation": {"source": "a calculated one from the Alexandria database", "space_group": "R-3", "cell": {"a": 9.045, "c": 8.863}, "sites": [["Li", "18f", 0.0113, 0.2306, 0.6236], ["Ag", "3a", 0, 0, 0], ["F", "18f", 0.0052, 0.8235, 0.1263], ["F", "18f", 0.0115, 0.2154, 0.393]]}}, "notes_on_the_results": {"notes": ["A rougher run with slight opposed spins ended close enough in energy to parallel spins that those may not be the lowest, so the kind of order isn't decided.", "Through its 6 F, Li shares edges with 5 Li, and corners with 4 Li (Li–F–Li 127 to 130°) and 2 Ag. Through its 6 F, Ag shares corners with 12 Li.", "The relaxed crystal is itself among the listed phases, one from Alexandria.", "Its Fermi level lies about 0.1 eV below a gap of about 0.9 eV, with 1 hole between them for every 19 atoms."]}, "run_times": {"relaxation_and_ground_state": ["The learned potential PET-MAD, first guess at the structure, which DFT may not use (19 atoms): 13 s on 4 vCPUs (Intel Xeon).", "r²SCAN single point, 2 runs (19 atoms): 5 s (54 k-points, spin-polarised) and 5 s (160 k-points, light settings) on 4 vCPUs (AMD EPYC).", "r²SCAN single point, 12 runs: from 8 s (38 atoms, 80 k-points, spin-polarised, light settings) to 69 s (19 atoms, 160 k-points, spin-polarised, light settings) on 16 vCPUs, summing to 4.2 min.", "r²SCAN relaxation (19 atoms, 250 k-points, spin-polarised, 6 steps): 39 s on 16 vCPUs (Intel Xeon).", "r²SCAN single point with band energies, 2 runs (19 atoms, 540 k-points, spin-polarised): 23 s (bands at 60 k-points) and 56 s (bands at 200 k-points) on 16 vCPUs (Intel Xeon).", "Together these used 1.7 vCPU-hours."]}}